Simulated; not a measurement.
{"material": "amorphous Sn₄₂Si₂₄Zr₂₀In₁₄ oxide", "nominal_atomic_percent": {"In": 4.78, "O": 65.87, "Si": 8.19, "Sn": 14.33, "Zr": 6.83}, "how_its_cells_were_made": "The learned potential PET-MAD-S 1.6 cooled 6 melts of about 98 atoms (starting temperature 3400 to 4400 K) at 75 to 96 K/ps, with its pressure corrected to DFT's, to 45% of their starting temperature, and then to 300 K in a few ps. VASP, in r²SCAN+rVV10 without spin, then relaxed each glass's atoms and volume at 0 K. Springs kept the hot anions from pairing. So fast a quench leaves more disorder than a real glass has, and the composition may really crystallise or unmix.", "cell": "Number 3 of 6. One cell's values scatter about the glass's.", "atoms_in_the_cell": {"In": 4, "O": 64, "Si": 8, "Sn": 14, "Zr": 7}, "structure": {"method": "A learned potential's quench, last relaxed in r²SCAN+rVV10 by our DFT code.", "cubic_cell_side_angstrom": 10.715, "positions_angstrom": {"In": [[3.28, 0.07, 4.9], [6.04, 10.17, 2.43], [2.4, 5.98, 8.44], [1.84, 8.65, 9.94]], "O": [[7.18, 6.72, 3.03], [1.17, 4.13, 4.46], [2.33, 10.36, 0.12], [8.56, 6.26, 6.67], [4.33, 4.97, 9.23], [7.19, 8.36, 8.93], [9.74, 8.61, 3.71], [2.5, 7.95, 7.99], [7.53, 8.52, 5.6], [0.98, 6.83, 10.02], [8.8, 1.61, 0.04], [0.82, 9.98, 8.68], [6.4, 2.62, 7.85], [1.85, 9.15, 4.98], [10.25, 6.15, 4.48], [7.27, 4.09, 0.64], [3.87, 3.23, 1.39], [9.69, 7.85, 8.5], [9.99, 10.53, 1.77], [1.32, 2.89, 7.4], [2.94, 5.16, 6.55], [3.38, 1.8, 9.0], [8.16, 4.68, 4.7], [3.74, 4.19, 4.13], [2.97, 10.66, 7.04], [7.0, 0.82, 9.36], [10.63, 2.91, 2.39], [5.85, 2.73, 2.8], [9.52, 5.45, 2.17], [6.78, 1.1, 1.23], [0.12, 7.78, 6.28], [1.13, 7.6, 2.09], [0.55, 0.58, 6.54], [0.22, 5.54, 7.69], [3.47, 7.65, 0.16], [10.24, 0.5, 4.23], [5.79, 4.71, 5.71], [5.17, 7.09, 8.38], [8.97, 9.9, 10.07], [4.38, 0.78, 1.54], [6.93, 9.54, 0.59], [9.69, 2.71, 5.53], [9.92, 4.49, 10.44], [5.07, 8.41, 1.91], [5.31, 0.07, 4.3], [1.89, 4.33, 9.62], [4.78, 9.95, 9.36], [4.94, 7.67, 5.68], [5.42, 2.54, 10.4], [7.01, 2.15, 5.34], [5.91, 10.24, 6.93], [8.72, 0.33, 6.39], [4.19, 2.22, 6.15], [8.81, 7.28, 0.17], [1.82, 1.53, 1.63], [0.56, 1.97, 9.78], [2.82, 9.87, 2.7], [2.4, 1.85, 4.29], [1.74, 4.91, 1.67], [6.98, 4.94, 8.58], [6.1, 6.41, 10.65], [8.96, 3.27, 8.14], [2.89, 6.87, 3.89], [7.88, 10.39, 3.5]], "Si": [[9.97, 6.8, 7.31], [8.68, 8.36, 9.65], [7.75, 0.2, 10.69], [5.75, 5.77, 9.18], [9.96, 1.1, 5.72], [9.5, 10.17, 3.26], [2.83, 0.25, 1.49], [5.4, 2.14, 1.35]], "Sn": [[0.07, 3.81, 8.81], [4.2, 5.94, 5.21], [6.22, 8.24, 7.1], [1.64, 1.06, 8.29], [2.45, 3.29, 5.8], [5.34, 2.98, 4.65], [0.79, 7.64, 4.11], [3.55, 3.42, 10.16], [10.56, 1.54, 0.94], [3.17, 7.88, 2.14], [0.23, 5.87, 0.82], [8.3, 6.84, 4.64], [7.08, 0.07, 5.37], [1.4, 9.24, 6.91]], "Zr": [[7.72, 5.9, 1.27], [2.16, 3.34, 2.71], [9.95, 4.11, 3.91], [7.65, 3.81, 6.62], [7.51, 2.99, 9.69], [5.21, 0.93, 8.32], [5.41, 8.45, 10.42]]}}, "density": {"method": "The volume that VASP's r²SCAN+rVV10 gave after the learned potential's quench.", "known_error": "It was 4% from the measured density (root mean square) in 45 oxide glasses and dense films.", "g_per_cm3": 5.41}, "thermal_conductivity": {"method": "Calculated by the harmonic theory of Allen and Feldman, in r²SCAN+rVV10 without spin, by our plane-wave PAW DFT code. That relaxed the cell's atoms again at its volume, to 0.003 eV/Å, and found its force constants by perturbation theory, at 500 eV and Γ. They were interpolated to 4×4×4 wavevectors, with the long-ranged forces of the Born charges. A mode's diffusivity sums its couplings to the others by the heat flux, and we gave that sum's delta function a Gaussian's standard deviation of 1.2 meV, which is four spacings of the lower half of the modes. The modes have Bose–Einstein statistics, and the structure is frozen at every temperature. Anharmonicity, the long free paths of sound waves, any electrons' heat and a film's interfaces are left out.", "known_error": "It usually reads low, and it failed its check on films. For about 55 bulk oxide glasses at room temperature, it gave a median 0.8 of the measured value, and 0.65 to 1.1 for eight in ten. About a quarter of those were measured as diffusivities, which we multiplied by our own heat capacities. For 19 oxide and nitride films the median was 0.8 too, but that range was 0.5 to 1.6, and it predicted the changes between one laboratory's films no better than assuming none. In–Zn and In–Ga–Zn oxides read 0.45 to 0.75, and no oxide of Hf or Zr could be checked. Other temperatures are nearly unchecked, and the cold values can be much lower still, as Si₃N₄'s was at 100 K.", "at_300_k_w_per_m_k": 0.792, "along_x_y_and_z_at_300_k_w_per_m_k": [0.747, 0.815, 0.813], "by_temperature_w_per_m_k": {"100 K": 0.417, "150 K": 0.565, "200 K": 0.668, "250 K": 0.74, "300 K": 0.792, "400 K": 0.856, "500 K": 0.892, "600 K": 0.913}}, "dielectric_response": {"method": "Perturbation theory in r²SCAN+rVV10 by our DFT code, on a shifted 2×2×2 mesh, with the ions' part from the harmonic modes at Γ. One soft mode can dominate that part in a cell.", "known_error": "These weren't themselves checked against measurements. In 356 oxide cells both constants were a median 2% above those of a method in VASP, whose static constant erred by about 25% against measured oxides. That one was 1.6 to 1.8 times too high for five of nine films with much La or Zr, and only 0.4 to 0.6 of the four highest measured constants, those of Nb₂O₅, SrTa₂O₆, LaLuO₃ and a bismuth borate.", "electronic_dielectric_constant": 3.87, "static_dielectric_constant": 15.2, "mean_born_charges_e": {"In": 3.33, "O": -2.08, "Si": 3.54, "Sn": 4.03, "Zr": 5.05}}, "run_times": ["r²SCAN+rVV10 relaxation, perturbation theory with a field and Allen–Feldman sums in our DFT code (97 atoms): 556 s on 16 vCPUs (AMD EPYC)."]}